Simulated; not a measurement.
{"formula": "Th2CoB10", "space_group": "Pbam", "property": "plasma frequency and Fermi velocity", "method": {"name": "r²SCAN", "program": "The DFT code and BoltzTraP2 26.3.1", "known_error": "In our tests on 28 metals, its plasma frequencies missed the measured ones by 13% in the median and were mostly too high, most of all in the magnets Fe and FeSn, at 1.7 and 2.6 times the measured."}, "notes": ["BoltzTraP2 interpolated the bands from 936 irreducible k-points. The sums over the Fermi surface are at 300 K, without spin–orbit coupling. The plasma frequency is Drude's, unscreened. All electrons are taken to have one mean free path λ, which isn't calculated. Correlations that make electrons heavier are left out."], "structure": {"cell": {"a": 5.614, "b": 11.202, "c": 4.178}, "sites": [["Th", "4g", 0.1988, 0.3659, 0], ["Co", "2b", 0, 0, 0.5], ["B", "4h", 0.0344, 0.1871, 0.5], ["B", "4h", 0.1275, 0.54, 0.5], ["B", "4h", 0.1531, 0.6971, 0.5], ["B", "8i", 0.2001, 0.1131, 0.2003]], "relaxed_in": "r²SCAN", "starting_structure": "a measured one from the Crystallography Open Database"}, "values": {"plasma_frequency_eV": 3.41, "rms_fermi_velocity_1e5_m_per_s": 5.0, "resistivity_times_mean_free_path_1e-16_ohm_m2": 22.1, "lowest_plasma_frequency_eV": 2.53, "highest_plasma_frequency_eV": 4.1, "resistivity_times_mean_free_path_along_best_axis_1e-16_ohm_m2": 15.4, "resistivity_times_mean_free_path_along_worst_axis_1e-16_ohm_m2": 37.3}, "ground_state": {"method": "r²SCAN", "program": "dft", "energy_above_hull_meV_per_atom": 0, "magnetic_order": "none"}, "notes_on_the_results": {"notes": ["The plasma frequency is 4.10 eV along c, 3.40 along a and 2.53 along b, with a root mean square of 3.41. On their own k-mesh, these sums have 0.18 states per eV and atom at the Fermi level.", "The resistivity times λ is 15.4 × 10⁻¹⁶ Ω m² along c, 22.7 along a and 37.3 along b, with a harmonic mean of 22.1."]}, "run_times": {"this_property": ["r²SCAN single point with band energies, 7 runs (26 atoms, 180 k-points): from 19 s (bands at 64 k-points) to 75 s (bands at 936 k-points) on 16 vCPUs (AMD EPYC), summing to 4.0 min.", "BoltzTraP2, band interpolation and Boltzmann transport, 4 runs (26 atoms, 8 bands): from 3 s (64 irreducible k-points) to 8 s (936 irreducible k-points) on 4 vCPUs (AMD EPYC), summing to 19 s.", "Together these used 66 vCPU-minutes."]}}